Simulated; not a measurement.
{"formula": "NaInTe2", "space_group": "I4/mcm", "property": "relaxed structure and ground state", "method": {"name": "optB86b-vdW", "program": "VASP 6.6.1", "in_general": "The crystal is relaxed with density functional theory in VASP, a plane-wave PAW code, using optB86b-vdW, a nonlocal van der Waals functional, with spin. DFT starts from a learned potential's guess (PET-MAD or PET-OMat) where that lies near the starting structure, and from the starting structure too where the guess goes far. A few collinear magnetic orders are tried wherever a moment survives, and the relaxation keeps the starting symmetry unless such an order lowers it. All this is at 0 K, for perfectly ordered crystals, without zero-point energy, spin–orbit coupling or a Hubbard U. VASP gives the energies, forces and stresses, and our own optimiser moves the atoms and the cell, with the stress corrected for the finite cutoff.", "caveats": ["Spin–orbit coupling, which is left out, may narrow or close this gap. In our tests on 257 tellurides, pooled over methods from PBE and r²SCAN to hybrids and G₀W₀, it took 0.2 eV off the gap in the median, and up to 0.6."]}, "structure": {"cell": {"a": 8.269, "c": 7.198}, "sites": [["Na", "4a", 0, 0, 0.25], ["In", "4b", 0, 0.5, 0.25], ["Te", "8h", 0.1886, 0.6886, 0]], "relaxed_in": "optB86b-vdW", "starting_structure": "a measured one from the Crystallography Open Database", "before_relaxation": {"space_group": "I4/mcm", "cell": {"a": 8.33, "c": 7.27}, "sites": [["Na", "4a", 0, 0, 0.25], ["In", "4b", 0, 0.5, 0.25], ["Te", "8h", 0.18, 0.68, 0]]}}, "values": {"volume_Å3_per_atom": 30.76, "density_g_per_cm3": 5.3, "formation_energy_eV_per_atom": -0.576, "band_gap_eV": 0.5, "least_direct_gap_eV": 0.66, "magnetic_order": "none"}, "measured": ["Measured at an unlisted temperature: a = 8.330 Å and c = 7.270 Å (Zeitschrift für Naturforschung B 27, 1308, 1972; COD 7222839). The relaxed volume is 2.4% smaller. In the measured cell, the relaxed fractional coordinates put every atom within 0.11 Å of its measured place."], "notes_on_the_results": {"notes": ["Relaxed NaInTe₂: space group I4/mcm, 8 atoms in the primitive cell, 30.76 Å³ per atom, 5.30 g/cm³", "Neighbours: Na has 8 Te at 3.51 Å. In has 4 Te at 2.85 Å [InTe₄ tetrahedron, angles 102 to 114°]. Te has 2 In at 2.85 Å (78° apart) and 4 Na at 3.51 Å. The shortest Na–Na distance is 3.60 Å and In–In 3.60 Å.", "Formation energy: −0.576 eV per atom, from bcc Na (space group Im-3m), tetragonal In (space group I4/mmm) and trigonal Te (space group P3_121).", "Magnetism: no moments survive from a start with parallel spins.", "Band gap (optB86b-vdW): 0.50 eV, indirect, from a point near k = (0.2, 0.2, 0) to the zone-boundary point k = (1, 0, 0). The least direct gap is 0.66 eV, at the zone-boundary point k = (1, 0, 0). Spin–orbit coupling, which is left out, may narrow or close this gap. In our tests on 257 tellurides, pooled over methods from PBE and r²SCAN to hybrids and G₀W₀, it took 0.2 eV off the gap in the median, and up to 0.6. Here k is in the reciprocal axes of the conventional cell."]}, "run_times": {"this_calculation": ["VASP, optB86b-vdW single point (8 atoms, 3×3×3 k-mesh, spin-polarised, light settings): 36 s on 16 vCPUs (AMD EPYC).", "The learned potential PET-OMat, finite-difference Hessian to precondition DFT's relaxation, 2 runs (8 atoms): 7 to 10 s each on 4 vCPUs.", "VASP, optB86b-vdW relaxation, 2 runs (8 atoms, 4 steps): 1.7 min (3×3×3 k-mesh) and 2.5 min (5×5×5 k-mesh) on 16 vCPUs (AMD EPYC).", "VASP, optB86b-vdW single point with band energies (8 atoms, 5×5×5 k-mesh, bands at 84 k-points): 1.8 min on 16 vCPUs (AMD EPYC).", "Together these used 1.8 vCPU-hours."]}}